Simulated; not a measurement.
{"formula": "Tl2Fe(SO4)2·6H2O", "space_group": "P2_1/c", "property": "band gap", "method": {"name": "HSE06, without phonons or spin–orbit coupling, but for the values that name the coupling", "program": "dft", "known_error": "In our tests on 44 magnetic insulators of 3d metals, HSE06 missed the measured gap, mostly an edge of absorption, by 0.7 eV on average, and was usually too wide."}, "notes": ["Excitations within a partly filled d shell can absorb light far below this gap.", "That is with the moments along c, and is only an estimate, since a magnet's band edges may be other states in the two methods.", "Coordinates of k are in the reciprocal axes of the conventional cell.", "The remaining notes are on the crystal's structure and ground state.", "r²SCAN+U can choose the wrong magnetic order, or give one to a crystal that really has none."], "caution": "The crystal's structure or ground state is in some doubt; see the notes after the results.", "values": {"band_gap_eV": 3.88, "gap_type": "direct", "valence_top_at": "zone-boundary point k = (0.5, 0, 0)", "conduction_bottom_at": "zone-boundary point k = (0.5, 0, 0)", "least_direct_gap_eV": 3.88, "band_gap_with_spin_orbit_eV": 3.58, "sizes_of_the_largest_moments_within_atomic_spheres_μB": {"Fe": 3.49}}, "structure": {"cell": {"a": 6.247, "b": 12.364, "c": 9.183, "beta": 105.56}, "sites": [["Tl", "4e", 0.3465, 0.15, 0.6324], ["Fe", "2a", 0, 0, 0], ["H", "4e", 0.0089, 0.6904, 0.6515], ["H", "4e", 0.0759, 0.5997, 0.7759], ["H", "4e", 0.0992, 0.1264, 0.2523], ["H", "4e", 0.3264, 0.0957, 0.2184], ["H", "4e", 0.3255, 0.6463, 0.5258], ["H", "4e", 0.3386, 0.5625, 0.4008], ["S", "4e", 0.2661, 0.6341, 0.0928], ["O", "4e", 0.0197, 0.115, 0.8261], ["O", "4e", 0.0521, 0.673, 0.1159], ["O", "4e", 0.1714, 0.116, 0.1712], ["O", "4e", 0.226, 0.5671, 0.955], ["O", "4e", 0.3002, 0.5697, 0.4972], ["O", "4e", 0.3857, 0.5671, 0.2245], ["O", "4e", 0.4084, 0.7282, 0.0814]], "relaxed_in": "r²SCAN+U (U = 2.5 eV on Fe)", "starting_structure": "a calculated one from the Materials Project"}, "ground_state": {"method": "r²SCAN+U", "program": "dft", "energy_above_hull_meV_per_atom": 0, "band_gap_eV": 3.34, "band_gap_with_spin_orbit_eV": 3.04, "magnetic_order": "ferromagnetic", "kind_of_order_is_decided_in_this_method": false}, "notes_on_the_results": {"notes": ["Both edges belong to the minority spin.", "The gap with spin–orbit coupling is HSE06's, less the 0.30 eV that the coupling takes from the gap in r²SCAN+U on this structure.", "The remaining notes are on the crystal's structure and ground state.", "The magnetic order is undecided, since the lowest states are too close to rank with confidence.", "The ground state's band edges weren't searched for again with spin–orbit coupling, so its gap with that may be too wide."]}, "run_times": {"this_property": ["HSE06 single point with band energies (62 atoms, 12 k-points, bands at 7 k-points, spin-polarised): 96 s on 32 vCPUs (AMD EPYC)."]}}